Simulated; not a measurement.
{"formula": "Al8O5(BO4)(BO3)3", "space_group": "C2/m", "property": "surface energy and band edges", "of": {"face": "(1 0 1)", "termination": "2 O, with O at 0.40 Å, half a plane of Al2O2B4 at 0.68 Å, Al at 1.05 Å and 2 O at 1.46 Å beneath it as cut"}, "method": {"name": "r²SCAN on a slab, with HSE06 for the band edges that are marked so", "program": "dft", "known_error": "In our tests on ten faces, ionisation energies were on average 0.4 eV off in HSE06 and 0.8 in r²SCAN, and up to 1.1 and 1.7 too low (MgO), and seven faces' affinities 0.3 and 0.4 eV off on average, and up to 0.9 and 1.2; the surface energy is untested."}, "notes": ["The band edges are the crystal's own, and leave out the face's states in the gap.", "The cut isn't flat, but goes round some atoms.", "The cut breaks 10.2 Al–O (1.83 to 2.19 Å) and 1.7 B–O (1.44 Å) bonds per nm², for the two new faces together.", "The slab is bare and stoichiometric. A learned potential (PET-OMat) chose its cut and starting positions, from which r²SCAN relaxed it, with its middle held. A reconstruction may have been missed.", "The remaining notes are on the crystal's structure and ground state.", "The gap in r²SCAN is typically 20 to 30% too narrow, by our tests."], "caution": "Some of these results are doubtful; see the notes after them.", "values": {"surface_energy_J_per_m2": 1.09, "ionisation_energy_eV": 8.07, "electron_affinity_eV": 3.07, "ionisation_energy_hse06_eV": 8.93, "electron_affinity_hse06_eV": 2.74, "gap_at_face_eV": 2.78, "filled_surface_states_above_valence_top_eV": 1.52, "empty_surface_states_below_conduction_bottom_eV": 0.71, "tensile_surface_stress_averaged_over_directions_N_per_m": 0.6, "outer_atoms_move_out_from_slab_middle_A": {"O": -0.03}}, "structure": {"cell": {"a": 14.753, "b": 5.536, "c": 15.057, "beta": 91.1}, "sites": [["Al", "4e", 0.25, 0.25, 0], ["Al", "4f", 0.25, 0.25, 0.5], ["Al", "4i", 0.0694, 0, 0.0687], ["Al", "4i", 0.1704, 0, 0.3442], ["Al", "4i", 0.3062, 0, 0.1583], ["Al", "4i", 0.362, 0, 0.3371], ["Al", "8j", 0.0014, 0.2439, 0.7554], ["B", "4i", 0.1115, 0, 0.6127], ["B", "4i", 0.1234, 0, 0.8827], ["B", "4i", 0.3726, 0, 0.6304], ["B", "4i", 0.3986, 0, 0.8963], ["O", "4i", 0.0565, 0, 0.9512], ["O", "4i", 0.0703, 0, 0.2835], ["O", "4i", 0.0734, 0, 0.7992], ["O", "4i", 0.1798, 0, 0.5516], ["O", "4i", 0.1962, 0, 0.0622], ["O", "4i", 0.2591, 0, 0.2674], ["O", "4i", 0.2902, 0, 0.4329], ["O", "4i", 0.3328, 0, 0.9584], ["O", "4i", 0.4193, 0, 0.2239], ["O", "4i", 0.4334, 0, 0.6994], ["O", "8j", 0.0656, 0.2843, 0.1355], ["O", "8j", 0.0789, 0.2174, 0.6435], ["O", "8j", 0.1604, 0.286, 0.4045], ["O", "8j", 0.1813, 0.2162, 0.8937]], "relaxed_in": "r²SCAN", "starting_structure": "a calculated one from the Open Quantum Materials Database", "slab": {"atoms": 180, "thickness_A": 15.7, "surface_cell": {"a": 5.54, "b": 21.28, "gamma": 90.0}}}, "ground_state": {"method": "r²SCAN", "program": "dft", "energy_above_hull_meV_per_atom": 0, "magnetic_order": "none"}, "notes_on_the_results": {"notes": ["The face's states suggest that broken B–O bonds are left dangling, and a face that rebonds can have a far lower energy and other band edges.", "The gap at the face isn't converged with thickness: a thinner slab's is at most 2.40 eV."]}, "run_times": {"this_property": ["The learned potential PET-OMat, first guess at the structure, which DFT may not use (60 atoms): 17 s on 4 vCPUs (Intel Xeon).", "The learned potential PET-OMat, screening and relaxations of candidate slabs, 4 runs: from 6.1 min (at most 128 atoms, 1 face) to 18 min (at most 200 atoms, 6 faces) on 16 vCPUs (AMD EPYC), summing to 45 min.", "r²SCAN relaxation in a fixed cell, 6 runs (cell with vacuum): from 33 s (120 atoms, 3 k-points, 6 steps) to 2.1 min (180 atoms, 6 k-points, 7 steps) on 16 vCPUs (Intel Xeon), summing to 7.0 min.", "r²SCAN single point, 12 runs: from 15 s (120 atoms, 3 k-points, cell with vacuum) to 1.9 min (180 atoms, 8 k-points, cell with vacuum) on 16 vCPUs (Intel Xeon), summing to 7.7 min.", "r²SCAN single point with band energies, 4 runs: from 14 s (60 atoms, 12 k-points, bands at 1 k-point) to 3.9 min (180 atoms, 8 k-points, bands at 18 k-points, cell with vacuum) on 16 vCPUs (Intel Xeon), summing to 11 min.", "HSE06 single point with band energies (60 atoms, 12 k-points, bands at 1 k-point): 43 s on 16 vCPUs (Intel Xeon).", "HSE06 single point, 3 runs (120 atoms, 3 k-points, cell with vacuum): 2.2 to 3.9 min each on 16 vCPUs (Intel Xeon), summing to 9.5 min.", "Together these used 22 vCPU-hours.", "These runs were for 3 cuts of its faces together."]}}